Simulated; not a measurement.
{"formula": "CdGa4As4S", "space_group": "R3m", "property": "point defect", "of": {"defect": "Si on Ga's site", "site": ["Ga", "3a", 0, 0, 0.4016]}, "method": {"name": "HSE06 supercell at one k-point, with the atoms held where r²SCAN left them after a search in PBEsol, and corrected for its size", "program": "VASP 6.6.1, with our DFT code for the band gap and the permittivities, and pydefect 0.10.1 for the correction", "known_error": "Twenty donors' levels were 0.13 eV from measured ones on average, but the eight deeper than 0.1 eV were 0.3 off and the worst 1.2."}, "notes": ["Only the nearest neighbours are listed, so longer bonds may be left out.", "A shallow level's depth isn't the hybrid's own, since the model takes its mass and permittivity from the study in r²SCAN."], "caution": "Some of these results are doubtful; see the notes after them.", "values": {"host_band_gap_eV": 1.24, "stable_charges": [1, 0], "transition_levels": [{"charges": "+1/0", "above_valence_band_eV": 1.24, "below_conduction_band_eV": 0.0, "kind": "shallow donor"}]}, "structure": {"cell": {"a": 4.02, "c": 49.762}, "sites": [["Cd", "3a", 0, 0, 0], ["Ga", "3a", 0, 0, 0.1997], ["Ga", "3a", 0, 0, 0.4016], ["Ga", "3a", 0, 0, 0.5984], ["Ga", "3a", 0, 0, 0.8006], ["As", "3a", 0, 0, 0.0521], ["As", "3a", 0, 0, 0.2492], ["As", "3a", 0, 0, 0.4512], ["As", "3a", 0, 0, 0.8502], ["S", "3a", 0, 0, 0.6447]], "relaxed_in": "r²SCAN", "starting_structure": "a calculated one from the Materials Project"}, "ground_state": {"method": "r²SCAN", "program": "our DFT code", "energy_above_hull_meV_per_atom": 7, "magnetic_order": "none"}, "notes_on_the_results": {"notes": ["Charges from +1 to −1 were calculated, in a supercell of 70 atoms whose images lie 10.6 Å apart. There, at one mean-value k-point, away from Γ, VASP relaxed eleven defect structures with PBEsol, and then, with r²SCAN, the best at each charge that the defect held. A relaxation stops, often at its first step in the second functional, once it is predicted to gain under 4 meV more in the first or 8 meV in the second, and that gain is counted. One that runs out of steps may have up to 50 meV left. The size correction (after Kumagai and Oba) uses a static permittivity of 12.7 to 13.0 by axis. Of three sites it is on the one that is lowest at a charge of +1, by 0.30 and 0.35 eV in PBEsol. Its other charges were started only there, and on another site its levels may differ. Of the four sites that Ga has, only three were calculated.", "VASP then ran HSE06 on two of the defect's structures and on the perfect cell, with the atoms held. Those are the states that were stable in r²SCAN or might become so, and the hybrid hasn't tested any other charge. The valence-band top is the perfect cell's highest level, moved by r²SCAN's step from its k-point to the true top, and the gap of 1.2 eV is HSE06's by our DFT code.", "As the Fermi level rises through the gap, the defect's charge goes from +1 to 0. (+1/0) is shallow: no deeper state of its electron was found, and a hydrogen-like model with a calculated band mass of 0.08 free-electron masses binds it by under 0.01 eV. No negative state was found to be stable in the gap.", "Counting from the valence-band top, the study from r²SCAN's energies, in the same gap, has (+1/0) shallow, under 0.01 eV from the conduction-band bottom by a hydrogen-like model.", "At a charge of +1, it has 4 As at 2.39 Å, where Ga had 4 As at 2.46 Å.", "In HSE06 some of the charge is in a band at a charge of 0, so that state is left out.", "At a charge of −1 the extra electrons spread widely from each of the search's usual starting structures that settled in PBEsol, whose conduction band lies too low. So four distorted starting structures were relaxed again at a k-point where that band lies 0.49 eV higher. The lowest structure that kept those electrons localised was relaxed in r²SCAN at the usual k-point, and kept them there too.", "These further numbers aren't settled. A state at a charge of 0 isn't counted, since some of the charge is in a band. If it is counted, then by HSE06's own states, at +1 and 0, (+1/0) lies 0.53 eV inside the conduction band. The energy of so spread an electron depends on the cell. At its one k-point, the perfect crystal's lowest empty level lies 0.83 eV above the conduction-band bottom, and the electron gains up to 0.08 eV by exchange with itself.", "The remaining notes are on the crystal's structure and ground state.", "At its size, the gap in r²SCAN is typically 20 to 40% too narrow, by our tests, and can be under half the real one."]}, "run_times": {"this_property": ["Our DFT code, r²SCAN single point (10 atoms, 49 k-points): 11 s on 4 vCPUs (AMD EPYC).", "Our DFT code, HSE06 single point (10 atoms, 100 k-points): 47 min on 16 vCPUs (AMD EPYC).", "Our DFT code, r²SCAN single point with band energies (10 atoms, 100 k-points, bands at 4 k-points): 13 s on 4 vCPUs (AMD EPYC).", "Our DFT code, r²SCAN DFPT Γ-point phonons, permittivity and Born charges with their ground state (10 atoms, 121 k-points, 484-point k-mesh for the density and further k-points of its own for the field's response): 3.7 min on 16 vCPUs (AMD EPYC).", "pydefect, finite-size charge corrections, 12 runs: 2 to 3 s each on 4 vCPUs, summing to 31 s.", "Its runs, timed or not, include those on the perfect crystal, and the semilocal search for the defect's structures."]}}